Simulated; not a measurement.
{"formula": "Sr3Ag2Ge4", "space_group": "C2/m", "property": "electric field gradients and quadrupole couplings", "method": {"name": "r²SCAN", "program": "dft", "known_error": "In our tests on 74 crystals, 83 quadrupole couplings of various elements lay typically 10% from the measured ones, and within 25% four times in five, though small ones can be far off."}, "notes": ["The gradients are for atoms at rest. Vzz is the tensor's principal value of largest size. A coupling is the size of eQVzz/h, for the isotope's tabulated quadrupole moment Q (Stone, IAEA, INDC(NDS)-0833, 2021). A site's number counts its element's sites in the structure's order."], "caution": "Some of these results are doubtful; see the notes after them.", "values": {"sites": {"Sr1": {"Vzz_1e21_V_per_m2": -0.87, "asymmetry": 1.0, "isotope": "87Sr", "quadrupole_coupling_size_MHz": 6.43, "highest_NQR_line_MHz": 0.98}, "Sr2": {"Vzz_1e21_V_per_m2": -0.68, "asymmetry": 0.01, "isotope": "87Sr", "quadrupole_coupling_size_MHz": 5.03, "highest_NQR_line_MHz": 0.838}, "Ag": {"Vzz_1e21_V_per_m2": 12.0, "asymmetry": 0.24}, "Ge1": {"Vzz_1e21_V_per_m2": 2.6, "asymmetry": 0.78, "Vzz_axis": "towards a neighbouring Ge", "isotope": "73Ge", "quadrupole_coupling_size_MHz": 12.3, "highest_NQR_line_MHz": 1.95}, "Ge2": {"Vzz_1e21_V_per_m2": 8.76, "asymmetry": 0.5, "Vzz_axis": "along b", "isotope": "73Ge", "quadrupole_coupling_size_MHz": 41.5, "highest_NQR_line_MHz": 6.78}}}, "structure": {"cell": {"a": 11.982, "b": 4.36, "c": 8.941, "beta": 99.15}, "sites": [["Sr", "2a", 0, 0, 0], ["Sr", "4i", 0.3339, 0, 0.332], ["Ag", "4i", 0.3907, 0, 0.7194], ["Ge", "4i", 0.0534, 0, 0.3947], ["Ge", "4i", 0.281, 0, 0.943]], "relaxed_in": "r²SCAN", "starting_structure": "a calculated one from the Alexandria database"}, "ground_state": {"method": "r²SCAN", "program": "dft", "energy_above_hull_meV_per_atom": 24, "magnetic_order": "none"}, "notes_on_the_results": {"notes": ["By Löwdin's projections, Ge1's p orbital along the axis of Vzz holds 0.94 electrons, and the two across it 1.12 each on average; Ge2's p orbital along the axis of Vzz holds 0.82 electrons, and the two across it 1.09 each on average. These counts move charge from anions to cations, so they compare only between sites with like neighbours, and to about 0.03 electron. In our tests such counts followed large changes of a gradient, but not always those of about 10%.", "At Sr1, Sr2 and Ag, a coarser mesh of k-points may change the gradient by up to a quarter, or by 0.04 × 10²¹ V/m² where it is small.", "Where the asymmetry is near 1, Vzz's sign and axis say little."]}, "run_times": {"this_property": ["r²SCAN single point with electric field gradients, 2 runs (9 atoms): 18 s (810 k-points) and 37 s (1,920 k-points) on 16 vCPUs (AMD EPYC).", "r²SCAN single point (9 atoms, 432 k-points): 17 s on 16 vCPUs (AMD EPYC).", "Together these used 19 vCPU-minutes."]}}